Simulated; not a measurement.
{"material": "HfO2 with Ca on 6.25% of the cation sites and Ta on 12.5% of the cation sites, stress-free", "series": ["Fluorite oxides with 2 Ca on cation sites and 4 Ta on cation sites, in a cell of 32 formula units, stress-free: the host changes", "HfO2 with 2 X on cation sites and 4 Ta on cation sites, in a cell of 32 formula units, stress-free: the element X changes", "HfO2 with n Ca on cation sites and 2n Ta on cation sites, in a cell of 32 formula units, stress-free: the number n changes"], "method": "Plane-wave PAW DFT in our DFT code, with static nuclei, in a neutral periodic cell of 32 formula units, Hf26Ta4Ca2O64. Structures were searched with the learned potential PET-MAD, which also proposed the steps, and relaxed on r²SCAN+rVV10's forces at the k-point (¼, ¼, ¼). Values in r²SCAN, PBEsol and LDA are each relaxed again in that functional, on its own lattice, and HSE06's are single points on the r²SCAN+rVV10 structures. Energies, gaps and charges are taken on four k-points that include Γ, after a search for lower electronic states, which also tries spin in the main method, and in the others if the gap is narrow. A gap is between the last filled and the first empty level there, a defect's included. The smooth cutoff is centred at 570 eV, or 510 eV in HSE06. The cell's edges are free and its angles held. The polar phase's long axis is a, its polar and spacer layers alternate along b, and its polar axis is c. Space groups are those of the pure oxides. The starting state was tested for a plateau by relaxing its atoms further, towards 0.001 eV/Å, and then its cell if they moved, and any fall of over 0.5 meV per formula unit was kept. The reversed states and any minimum on a route weren't tested so. The cations are in one fixed quasi-random arrangement. Coordinations are Hoppe's effective ones, with their weighted bond lengths. The dopants' and vacancies' sites aren't searched again in the reversed state, so it can differ in energy. Uniform reversal is a climbing elastic band on which the rows of anions along c are held in step, as is the ions' net shift along a and b. The atoms are otherwise free. A barrier is its top over the starting state. That top wasn't tested for a second unstable direction, so a lower way may lie beside it. The polarisation is half the charge that a reversal moves along c, by Berry phases. Those phases, and the images' and the reversed state's energies, are at (¼, ¼, ¼). The steepest slope is the field along c at which the band's own path would run downhill throughout. Nothing is relaxed in a field, so it only estimates the intrinsic coercive field. Real films switch by nuclei and moving walls, at lower fields. The free path holds no atoms, and its barrier depends on the cell's size. It was searched with PET-MAD, on which its way between the saddles rests. The other methods have only the saddle that is highest in the main one.", "known_errors": ["The checks against measurements give mean differences, for r²SCAN+rVV10 unless another method is named. Our marks were set beforehand. A value's is in brackets, and changes between compositions or stresses have to be within 50% of their size, with 80% going the right way.", "The polarisation by the tetragonal route, against spontaneous ones inferred from Y-doped HfO2 films: 12% off on 3 values (mark 20%). This met our marks.", "That polarisation, against √3 times the remanent one of (111) HfO2 films with Ce, Y or Zr: 2.1 times as large on 5 values (mark 20%); the changes are 46% off; 2 of 2 go the right way. This missed our marks. A remanent value counts only the part of a film that is polar and switches.", "The steepest slope of a uniform reversal's energy against its polarisation, on the route where it's least, against the coercive fields along c of (111) HfO2 films with Ce, Y or Zr: 7.7 times as large on 5 values (mark 50%). This missed our marks. Films switch by nuclei and moving walls.", "Barriers have no measured values. Other dopants weren't checked, nor the effects of vacancies or strain.", "VASP's r²SCAN+rVV10 differs by 4% on 22 barriers (of 74 meV per formula unit on average).", "In undoped crystals, on 24 barriers (of 106 meV per formula unit on average), the differences from the RPA are 5% for r²SCAN+rVV10, 7% for r²SCAN, 5% for PBEsol, 9% for LDA and 12% for HSE06.", "The free path is searched twice, the second time harder, and the lower sound one is kept. ", "Our DFT code warns that the Berry phases' mesh is coarse, but 2×2×4 k-points changed 15 polarisations by 0.3% at most.", "Another quasi-random arrangement of the dopants changed 48 uniform barriers by 11% on average, and 37 meV per formula unit at most."], "doubts": ["Some of these results are doubtful; see the notes after them."], "starting_state": {"r²SCAN+rVV10": {"a_b_c_A": [5.237, 5.015, 5.052], "volume_per_cation_site_A3": 33.17, "by_element": {"Ta": {"coordination": 6.5, "bond_A": 2.043, "bader_charge_e": 3.04}, "Hf": {"coordination": 6.7, "bond_A": 2.128, "bader_charge_e": 2.73}, "Ca": {"coordination": 6.7, "bond_A": 2.284, "bader_charge_e": 1.58}, "O": {"coordination": 3.3, "bond_A": 2.118, "bader_charge_e": -1.35}}, "mean_anion_shifts_from_fluorite_A": {"tetragonal_along_a": 0.353, "polar_along_c": 0.282, "antipolar_along_c": 0.287}}, "gap_eV": {"r²SCAN+rVV10": 3.92, "HSE06": 5.02}}, "uniform_reversal": {"by the tetragonal structure": {"motion": "The threefold oxygens go back through their fluorite sites, and the same layers end polar.", "barrier_meV_per_formula_unit": {"r²SCAN+rVV10": 68.9, "r²SCAN": 66.7, "PBEsol": 64.3, "LDA": 62.8, "HSE06": 64.0}, "polarisation_uC_per_cm2": {"r²SCAN+rVV10": 53.3, "r²SCAN": 50.8, "PBEsol": 53.5, "LDA": 56.3}, "steepest_slope_as_a_field_there_and_back_MV_per_cm": {"r²SCAN+rVV10": [13.7, 17.1], "r²SCAN": [13.4, 15.8], "PBEsol": [12.9, 16.7], "LDA": [13.4, 17.2]}, "reversed_state's_energy_meV_per_formula_unit": {"r²SCAN+rVV10": -14.8, "r²SCAN": -14.7, "PBEsol": -13.5, "LDA": -13.4}, "r²SCAN+rVV10": {"band": "It began as a straight one by the undistorted tetragonal structure, since a band by way of the relaxed tetragonal minimum was higher.", "anions'_mean_travel_against_the_cations_A": 0.568, "effective_charge_of_an_anion_over_that_travel_e": -1.94, "images": {"charge_switched_uC_per_cm2": [0.0, 7.0, 14.4, 22.0, 30.7, 41.2, 52.6, 64.7, 75.2, 84.3, 92.1, 99.2, 106.6], "energy_meV_per_formula_unit": [0.0, 7.3, 24.8, 46.0, 61.0, 65.0, 66.7, 69.0, 62.8, 42.7, 16.3, -5.8, -14.8], "largest_force_left_eV_per_A": 0.05}}, "top": {"r²SCAN+rVV10": {"a_b_c_A": [5.211, 5.05, 5.052], "volume_per_cation_site_A3": 33.24, "by_element": {"Ta": {"coordination": 5.8, "bond_A": 2.018, "bader_charge_e": 3.04}, "Hf": {"coordination": 6.3, "bond_A": 2.122, "bader_charge_e": 2.73}, "Ca": {"coordination": 7.5, "bond_A": 2.33, "bader_charge_e": 1.59}, "O": {"coordination": 3.1, "bond_A": 2.113, "bader_charge_e": -1.35}}, "mean_anion_shifts_from_fluorite_A": {"tetragonal_along_a": 0.291, "polar_along_c": -0.055, "antipolar_along_c": -0.054}}, "gap_eV": {"r²SCAN+rVV10": 4.11, "HSE06": 5.27}}}, "with the layers changing roles": {"motion": "The spacer layers turn polar as the polar ones turn into spacers. Halfway is the Pbcn structure, or the tetragonal one where the antipolar shift vanishes.", "barrier_meV_per_formula_unit": {"r²SCAN+rVV10": 69.5, "r²SCAN": 41.9, "PBEsol": 66.9, "HSE06": 29.4}, "HSE06_along_the_band": {"about": "The r²SCAN+rVV10 top is image 4, where the start is 0. HSE06 was run on each inner image whose r²SCAN+rVV10 energy over the start is positive and exceeds 80% of HSE06's at that top, and its highest counts as its top. Its own path wasn't relaxed.", "energy_by_image_meV_per_formula_unit": {"2": 21.4, "3": 29.4, "4": 25.3, "5": 5.7, "6": -10.8, "7": 1.6, "8": 20.1, "9": 27.1, "10": 22.9}}, "polarisation_uC_per_cm2": {"r²SCAN+rVV10": 53.5, "r²SCAN": 51.1, "PBEsol": 53.6, "LDA": 56.3}, "steepest_slope_as_a_field_there_and_back_MV_per_cm": {"r²SCAN+rVV10": [11.4, 11.4], "r²SCAN": [10.6, 16.4], "PBEsol": [10.8, 10.9]}, "reversed_state's_energy_meV_per_formula_unit": {"r²SCAN+rVV10": 4.4, "r²SCAN": 4.5, "PBEsol": 4.0, "LDA": 3.9}, "no_field": "In LDA the band takes another way, or is too irregular for one.", "antipolar_shift_near_halfway_A": {"r²SCAN+rVV10": 0.38, "r²SCAN": 0.4, "PBEsol": 0.39, "LDA": 0.38}, "r²SCAN+rVV10": {"anions'_mean_travel_against_the_cations_A": 0.566, "effective_charge_of_an_anion_over_that_travel_e": -1.96, "images": {"charge_switched_uC_per_cm2": [0.0, 10.1, 22.3, 33.8, 43.0, 51.2, 55.0, 60.9, 69.1, 76.8, 86.6, 97.2, 107.0], "energy_meV_per_formula_unit": [0.0, 13.0, 41.5, 62.3, 69.6, 62.2, 54.5, 58.9, 63.7, 59.5, 42.5, 17.6, 4.4], "largest_force_left_eV_per_A": 0.05}}, "top": {"r²SCAN+rVV10": {"a_b_c_A": [5.517, 4.981, 5.13], "volume_per_cation_site_A3": 35.25, "by_element": {"Ta": {"coordination": 5.7, "bond_A": 1.993, "bader_charge_e": 3.05}, "Hf": {"coordination": 5.8, "bond_A": 2.085, "bader_charge_e": 2.73}, "Ca": {"coordination": 6.0, "bond_A": 2.278, "bader_charge_e": 1.59}, "O": {"coordination": 2.8, "bond_A": 2.076, "bader_charge_e": -1.35}}, "mean_anion_shifts_from_fluorite_A": {"tetragonal_along_a": 0.48, "polar_along_c": 0.062, "antipolar_along_c": 0.312}}, "gap_eV": {"r²SCAN+rVV10": 4.35, "HSE06": 5.49}}}, "across the cation planes": {"motion": "The threefold oxygens go on through a plane of cations, by the Pbcm structure. That moves charge the opposite way to the other two routes.", "barrier_meV_per_formula_unit": {"r²SCAN+rVV10": 158.6, "r²SCAN": 169.7, "PBEsol": 155.4, "LDA": 152.8, "HSE06": 184.9}, "polarisation_uC_per_cm2": {"r²SCAN+rVV10": 68.6, "r²SCAN": 70.4, "PBEsol": 68.6, "LDA": 68.0}, "steepest_slope_as_a_field_there_and_back_MV_per_cm": {"r²SCAN+rVV10": [18.5, 21.1], "r²SCAN": [19.3, 22.7], "PBEsol": [19.3, 22.6], "LDA": [20.1, 22.8]}, "reversed_state's_energy_meV_per_formula_unit": {"r²SCAN+rVV10": 2.7, "r²SCAN": 2.8, "PBEsol": 2.6, "LDA": 2.6}, "r²SCAN+rVV10": {"anions'_mean_travel_against_the_cations_A": 0.696, "effective_charge_of_an_anion_over_that_travel_e": -2.04, "images": {"charge_switched_uC_per_cm2": [0.0, 8.0, 19.1, 33.3, 50.1, 68.5, 88.8, 105.8, 119.6, 129.9, 137.3], "energy_meV_per_formula_unit": [0.0, 9.9, 45.2, 97.9, 141.7, 158.5, 144.2, 105.7, 47.7, 12.5, 2.7], "largest_force_left_eV_per_A": 0.05}}, "top": {"r²SCAN+rVV10": {"a_b_c_A": [5.268, 4.939, 5.0], "volume_per_cation_site_A3": 32.52, "by_element": {"Ta": {"coordination": 6.0, "bond_A": 2.015, "bader_charge_e": 3.01}, "Hf": {"coordination": 6.3, "bond_A": 2.118, "bader_charge_e": 2.72}, "Ca": {"coordination": 6.4, "bond_A": 2.31, "bader_charge_e": 1.58}, "O": {"coordination": 3.0, "bond_A": 2.097, "bader_charge_e": -1.34}}, "mean_anion_shifts_from_fluorite_A": {"tetragonal_along_a": 0.367, "polar_along_c": 0.628, "antipolar_along_c": 0.63}}, "gap_eV": {"r²SCAN+rVV10": 3.66, "HSE06": 4.73}}}}, "easiest_uniform_route": {"r²SCAN+rVV10": "by the tetragonal structure or with the layers changing roles (within 2 meV)", "r²SCAN": "with the layers changing roles", "PBEsol": "by the tetragonal structure", "LDA": "by the tetragonal structure", "HSE06": "with the layers changing roles"}, "lowest_free_path_found": {"search": "PET-MAD relaxed 14 paths, towards 3 reversed states. The one that was kept, by its r²SCAN+rVV10 top, began as the route by the tetragonal structure, taken as a moving front. It has 2 high summits in PET-MAD, of which r²SCAN+rVV10 refined 1.", "barrier_meV_per_formula_unit": {"r²SCAN+rVV10": 48.2, "PBEsol": 45.2, "LDA": 45.9}, "r²SCAN+rVV10": {"barrier_eV_per_cell": 1.54, "barrier_over_the_lowest_uniform_one": 0.7, "rows_of_oxygen_at_the_top": {"under a fifth of the way": 0, "on their way": 8, "over four fifths of the way": 0}}, "top": {"r²SCAN+rVV10": {"a_b_c_A": [5.228, 5.052, 5.067], "volume_per_cation_site_A3": 33.45, "by_element": {"Ta": {"coordination": 5.6, "bond_A": 1.991, "bader_charge_e": 3.02}, "Hf": {"coordination": 6.4, "bond_A": 2.125, "bader_charge_e": 2.73}, "Ca": {"coordination": 7.6, "bond_A": 2.343, "bader_charge_e": 1.59}, "O": {"coordination": 3.1, "bond_A": 2.111, "bader_charge_e": -1.35}}, "mean_anion_shifts_from_fluorite_A": {"tetragonal_along_a": 0.314, "polar_along_c": 0.036, "antipolar_along_c": -0.044}}, "gap_eV": {"r²SCAN+rVV10": 4.2, "HSE06": 5.34}}}, "changes": {"from": "HfO2, stress-free", "the barrier to uniform reversal by the tetragonal structure, in meV per formula unit": {"r²SCAN+rVV10": -16.7, "r²SCAN": -17.9, "PBEsol": -15.5, "LDA": -16.1, "HSE06": -16.2, "methods_agree_on_the_sign": "yes"}, "the barrier to uniform reversal with the layers changing roles, in meV per formula unit": {"r²SCAN": -23.6, "HSE06": -22.6, "methods_agree_on_the_sign": "yes"}, "the barrier to uniform reversal across the cation planes, in meV per formula unit": {"r²SCAN+rVV10": -9.1, "r²SCAN": -12.3, "PBEsol": -15.1, "LDA": -13.4, "HSE06": -15.2, "methods_agree_on_the_sign": "yes"}, "the barrier on the lowest free path found, in meV per formula unit": {"r²SCAN+rVV10": -12.7, "PBEsol": -14.8, "LDA": -13.8, "methods_agree_on_the_sign": "yes among these, but there is no value in r²SCAN", "note": "The two paths lead to different reversed states, by different routes, which the methods can rank differently."}, "the polarisation that reverses by the tetragonal structure, in μC/cm²": {"r²SCAN+rVV10": -0.6, "r²SCAN": -1.4, "PBEsol": -0.9, "LDA": -0.6, "methods_agree_on_the_sign": "yes"}, "the polarisation that reverses across the cation planes, in μC/cm²": {"r²SCAN+rVV10": 0.4, "r²SCAN": 1.1, "PBEsol": 0.9, "LDA": 0.6, "methods_agree_on_the_sign": "yes"}}, "r²SCAN+rVV10_structure_at_the_top_by_the_tetragonal_structure": {"cell_A": [[10.421, 0.0, 0.0], [0.0, 10.101, 0.0], [0.0, 0.0, 10.105]], "fractional_positions": {"Ta": "0.9902 0.0094 0.0301; 0.4931 0.4948 0.5114; 0.5063 0.7428 0.7704; 0.7478 0.4963 0.2707", "Hf": "0.9942 0.0041 0.5231; 0.0048 0.2556 0.2752; 0.0092 0.2496 0.7788; 0.9962 0.5078 0.0309; 0.9954 0.4978 0.5211; 0.9986 0.7518 0.2717; 0.0164 0.7462 0.7773; 0.2513 0.0043 0.2695; 0.2563 0.9939 0.7647; 0.2506 0.2433 0.0270; 0.2420 0.2494 0.5163; 0.2552 0.4923 0.7712; 0.2514 0.7387 0.0223; 0.2385 0.7512 0.5127; 0.4958 0.0042 0.0242; 0.4959 0.9972 0.5140; 0.4988 0.2455 0.7649; 0.4946 0.4941 0.0226; 0.4953 0.7460 0.2726; 0.7452 0.0040 0.2796; 0.7553 0.0085 0.7769; 0.7419 0.2537 0.0230; 0.7461 0.2481 0.5233; 0.7614 0.5068 0.7758; 0.7442 0.7513 0.0280; 0.7505 0.7540 0.5268", "Ca": "0.2498 0.5004 0.2686; 0.4999 0.2488 0.2673", "O": "0.1386 0.1257 0.1468; 0.0983 0.1191 0.3940; 0.1499 0.1263 0.6502; 0.0939 0.1038 0.9003; 0.0954 0.3693 0.1313; 0.1335 0.3654 0.3982; 0.0919 0.3790 0.6464; 0.1641 0.3481 0.8791; 0.1302 0.6395 0.1411; 0.0873 0.6325 0.4037; 0.1606 0.6282 0.6496; 0.1049 0.6036 0.8919; 0.0830 0.8866 0.1374; 0.1453 0.8726 0.3849; 0.0943 0.8779 0.6417; 0.1692 0.8537 0.8825; 0.3832 0.1142 0.1410; 0.3457 0.1226 0.4031; 0.4022 0.1092 0.6496; 0.3485 0.1261 0.8914; 0.3582 0.3751 0.1193; 0.3954 0.3837 0.4060; 0.3422 0.3641 0.6426; 0.4123 0.3884 0.8749; 0.4004 0.6296 0.1388; 0.3595 0.6360 0.4124; 0.4220 0.6049 0.6573; 0.3541 0.6339 0.8868; 0.3382 0.8735 0.1369; 0.3966 0.8840 0.3823; 0.3465 0.8579 0.6425; 0.4229 0.8771 0.8791; 0.6492 0.1159 0.1383; 0.6121 0.1122 0.4038; 0.6511 0.1266 0.6519; 0.5992 0.1224 0.8955; 0.6150 0.3845 0.1342; 0.6573 0.3785 0.3891; 0.5856 0.3692 0.6237; 0.6583 0.3688 0.8780; 0.6513 0.6247 0.1546; 0.5919 0.6079 0.3922; 0.6580 0.6268 0.6500; 0.5995 0.6262 0.8945; 0.5900 0.8663 0.1368; 0.6462 0.8608 0.3890; 0.5880 0.8626 0.6402; 0.6652 0.8641 0.8814; 0.8971 0.1307 0.1444; 0.8530 0.1349 0.3935; 0.9001 0.1366 0.6462; 0.8519 0.1326 0.9010; 0.8472 0.3826 0.1462; 0.8950 0.3898 0.3829; 0.8402 0.3886 0.6351; 0.9084 0.3854 0.8917; 0.8887 0.6282 0.1517; 0.8332 0.6270 0.3910; 0.9071 0.6370 0.6443; 0.8556 0.6377 0.8993; 0.8406 0.8884 0.1347; 0.8952 0.8823 0.3900; 0.8409 0.8915 0.6371; 0.9206 0.8914 0.8916"}}, "notes_on_the_results": {"doubts": ["In LDA the band with the layers changing roles turns sharply at its highest image, which thus wasn't climbing when the band ended. So that barrier is only that image's height, and may be no saddle's.", "In r²SCAN no saddle was found near the free path's top, so it has no value there."]}, "run_times": ["tighter r²SCAN+rVV10 relaxations of the phases in our DFT code, 16 runs (96 atoms): 71 to 301 s each on 8 vCPUs (AMD EPYC 9755).", "one route's r²SCAN+rVV10 relaxations and elastic bands in our DFT code, with starts and steps from PET-MAD, 4 runs (96 atoms): 894 to 1,475 s each on 8 vCPUs (AMD EPYC 9755).", "a search for paths with PET-MAD, and its r²SCAN+rVV10 saddles in our DFT code, 2 runs (96 atoms): 913 to 1,713 s each on 16 vCPUs (Intel Xeon 6975P-C).", "r²SCAN+rVV10 single points in our DFT code, with a search for lower electronic states and Bader charges (96 atoms): 2,723 s on 8 vCPUs (AMD EPYC 9755).", "the phases, bands and saddle relaxed again in r²SCAN, in our DFT code, with steps from PET-MAD (96 atoms): 3,522 s on 8 vCPUs (AMD EPYC 9755).", "tighter r²SCAN relaxations of the phases in our DFT code (96 atoms): 450 s on 8 vCPUs (AMD EPYC 9755).", "r²SCAN single points in our DFT code, with a search for lower electronic states (96 atoms): 1,062 s on 8 vCPUs (AMD EPYC 9755).", "the phases, bands and saddle relaxed again in PBEsol, in our DFT code, with steps from PET-MAD (96 atoms): 1,562 s on 8 vCPUs (AMD EPYC 9755).", "tighter PBEsol relaxations of the phases in our DFT code (96 atoms): 357 s on 8 vCPUs (AMD EPYC 9755).", "PBEsol single points in our DFT code, with a search for lower electronic states (96 atoms): 264 s on 8 vCPUs (AMD EPYC 9755).", "the phases, bands and saddle relaxed again in LDA, in our DFT code, with steps from PET-MAD (96 atoms): 2,691 s on 8 vCPUs (AMD EPYC 9755).", "tighter LDA relaxations of the phases in our DFT code (96 atoms): 188 s on 8 vCPUs (AMD EPYC 9755).", "LDA single points in our DFT code, with a search for lower electronic states (96 atoms): 186 s on 8 vCPUs (AMD EPYC 9755).", "HSE06 single points in our DFT code, with a search for lower electronic states, 2 runs (96 atoms): 83 to 95 s each on one H100.", "r²SCAN+rVV10 single points in our DFT code, with a search for lower electronic states and Berry phases (96 atoms): 3,051 s on 8 vCPUs (AMD EPYC 9755).", "r²SCAN single points in our DFT code, with a search for lower electronic states and Berry phases (96 atoms): 2,813 s on 8 vCPUs (AMD EPYC 9755).", "PBEsol single points in our DFT code, with a search for lower electronic states and Berry phases (96 atoms): 949 s on 8 vCPUs (AMD EPYC 9755).", "LDA single points in our DFT code, with a search for lower electronic states and Berry phases (96 atoms): 660 s on 8 vCPUs (AMD EPYC 9755).", "r²SCAN+rVV10 single points in our DFT code, with a search for lower electronic states, 2 runs (96 atoms): 370 to 399 s each on 8 vCPUs (AMD EPYC 9755)."]}